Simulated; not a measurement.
{"formula": "B4C", "space_group": "R-3m", "property": "the electronic and static permittivities, Born charges and optical vibrations at Γ", "method": {"name": "the dielectric response, starting from the crystal as relaxed in r²SCAN+rVV10", "program": "our DFT code", "run_in": "r²SCAN+rVV10", "as_run": ["Our DFT code calculated the response to a field by perturbation theory in r²SCAN, and the vibrations at Γ from displacements in r²SCAN+rVV10, for the relaxed crystal."], "by_quantity": ["birefringence: r²SCAN, of the electrons alone, at long wavelengths; in size", "electronic permittivity: r²SCAN", "refractive index: r²SCAN, of the electrons alone, at long wavelengths"], "in_general": "Perturbation theory gives the electronic permittivity and, except in most magnets, the Born charges. Where it can't take the ground state's functional, another stands in. Harmonic vibrations give the ions' part. Against measurements, r²SCAN's electronic permittivity was typically 5% off (HSE06's 2%), at worst 31% high or 66% low, and the top frequency 3%. Across 120 crystals, r²SCAN's static permittivity was typically 4% off below 20, and 21% above. Our DFT code gives the electrons' response and force constants. A repeat uses VASP. Our own scripts take slopes where runs give only forces or Berry phases, impose symmetry and sum rules, find the modes, and apply Gonze and Lee's formulas.", "caveats": ["This is the ideal B₁₂(CCC) structure that was first published. Real boron carbide has mostly B₁₁C icosahedra and C–B–C chains, and a model of that is calculated apart."]}, "notes": ["Our DFT code calculated the response to a field by perturbation theory in r²SCAN, and the vibrations at Γ from displacements in r²SCAN+rVV10, for the relaxed crystal."], "values": {"electronic_permittivity": "7.85 (in r²SCAN)", "static_permittivity": 8.8, "refractive_index": "2.803 (in r²SCAN)", "birefringence": "0.282 (in r²SCAN)", "lowest_optical_vibration_at_Γ_in_cm⁻¹": 438, "highest_vibration_at_Γ_without_the_longitudinal_shift_in_cm⁻¹": 1726, "highest_vibration_at_Γ_with_the_longitudinal_shift_in_cm⁻¹": 1783}, "structure": {"cell": {"a": 5.628, "c": 12.067}, "sites": [["B", "18h", 0.108, 0.892, 0.3861], ["B", "18h", 0.1659, 0.8341, 0.1405], ["C", "3a", 0, 0, 0], ["C", "6c", 0, 0, 0.1099]], "relaxed_in": "r²SCAN+rVV10", "starting_structure": "a calculated one from the Materials Project"}, "notes_on_the_results": {"notes": ["Electronic permittivity ε∞, with the ions held: 7.32 in the plane of a and b and 8.92 along c, with a mean of 7.85. Well below the gap and above the vibrations, the mean gives a refractive index of 2.803, and the birefringence is 0.282, with the higher index for a field along c.", "Born charges in e, as means over directions: B1 −0.07 (principal values −0.28, −0.20 and +0.26), B2 +0.29 (principal values −0.35, −0.10 and +1.31), C1 +2.90 (principal values +1.22, +1.22 and +6.24), C2 −2.09 (principal values −2.75, −1.77 and −1.77).", "Static permittivity, with the ions free and the cell held: 7.90 in the plane of a and b and 10.5 along c, with a mean of 8.75. Of the 0.90 that the ions add to the mean, 0.23 comes from the vibration at 856 cm⁻¹ (kinetic energy 96% B), 0.19 from that at 1726 cm⁻¹ (98% C) and 0.18 from that at 999 cm⁻¹ (87% B and 13% C). The polar vibrations' mean frequency, weighted by what each adds and taken over inverse squares, is 811 cm⁻¹.", "Optical vibrations at Γ, without the longitudinal shift, run from 438 to 1726 cm⁻¹, and number 42. The lowest one's kinetic energy is 71% C and 29% B, and the highest one's 98% C. With the field that a long polar wave brings, the highest frequency in any direction is 1783 cm⁻¹."]}, "run_times": {"this_calculation": ["Our DFT code, r²SCAN+rVV10 finite-difference Γ-point phonons with their ground state (15 atoms, 175 k-points): 73 s on 16 vCPUs (Intel Xeon).", "Our DFT code, r²SCAN DFPT permittivity and Born charges with their ground state (15 atoms, 175 k-points, 288-point k-mesh for the field's response in a reduced basis): 60 s on 16 vCPUs (Intel Xeon).", "Together these used 35 vCPU-minutes."]}}